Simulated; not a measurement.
{"formula": "CrMnGaC", "space_group": "P-3m1", "property": "plasma frequency and Fermi velocity", "method": {"name": "r²SCAN", "program": "The DFT code and BoltzTraP2 26.3.1", "known_error": "In our tests on 28 metals, its plasma frequencies missed the measured ones by 13% in the median and were mostly too high, most of all in the magnets Fe and FeSn, at 1.7 and 2.6 times the measured."}, "notes": ["BoltzTraP2 interpolated the bands from 1006 irreducible k-points. The sums over the Fermi surface are at 300 K, without spin–orbit coupling, averaged over magnetic domains. The plasma frequency is Drude's, unscreened. All electrons are taken to have one mean free path λ, which isn't calculated. Correlations that make electrons heavier are left out.", "These are the figures of the magnetic order that is given, and can change much with that order.", "The remaining notes are on the crystal's structure and ground state.", "r²SCAN puts the magnetic metals Cr, Fe and Co too low in energy beside many of their compounds, so one that has been made can seem unstable, most of all where that element is among its competing phases.", "r²SCAN can give a metal moments that are too large, or that the real one lacks, and can choose the wrong order."], "caution": "The crystal's structure or ground state is in some doubt; see the notes after the results.", "structure": {"cell": {"a": 2.887, "c": 12.54}, "sites": [["Cr", "2d", "1/3", "2/3", 0.0868], ["Mn", "2d", "1/3", "2/3", 0.4119], ["Ga", "2d", "1/3", "2/3", 0.75], ["C", "1a", 0, 0, 0], ["C", "1b", 0, 0, 0.5]], "relaxed_in": "r²SCAN", "starting_structure": "a calculated one from the Open Quantum Materials Database"}, "values": {"plasma_frequency_eV": 2.19, "rms_fermi_velocity_1e5_m_per_s": 2.36, "resistivity_times_mean_free_path_1e-16_ohm_m2": 26.0, "lowest_plasma_frequency_eV": 1.41, "highest_plasma_frequency_eV": 2.49, "resistivity_times_mean_free_path_along_best_axis_1e-16_ohm_m2": 20.8, "resistivity_times_mean_free_path_along_worst_axis_1e-16_ohm_m2": 52.6}, "ground_state": {"method": "r²SCAN", "program": "dft", "energy_above_hull_meV_per_atom": 20, "magnetic_order": "antiferromagnetic"}, "notes_on_the_results": {"notes": ["The plasma frequency is 2.49 eV in the ab plane and 1.41 along c, with a root mean square of 2.19. On their own k-mesh, these sums have 0.37 states per eV and atom at the Fermi level.", "The resistivity times λ is 20.8 × 10⁻¹⁶ Ω m² in the ab plane and 52.6 along c, with a harmonic mean of 26.0.", "The remaining notes are on the crystal's structure and ground state.", "In its magnetic order, a distortion strains the crystal by up to 0.7% and shifts atoms by up to 0.06 Å, which is averaged out in the structure that is given."]}, "run_times": {"this_property": ["r²SCAN single point with band energies, 6 runs (16 atoms, 800 k-points, spin-polarised): from 36 s (bands at 137 k-points) to 75 s (bands at 503 k-points) on 16 vCPUs (AMD EPYC), summing to 5.9 min.", "BoltzTraP2, band interpolation and Boltzmann transport, 3 runs (16 atoms, 14 bands): from 6 s (137 irreducible k-points) to 8 s (1,006 irreducible k-points) on 4 vCPUs (Intel Xeon), summing to 20 s.", "Together these used 96 vCPU-minutes."]}}